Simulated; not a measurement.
{"material": "β-Al₀.₇₅In₀.₂₅GaO₃/β-Al₁.₅In₀.₂₅Ga₀.₂₅O₃ on β-Al₁.₂₅Ga₀.₇₅O₃(010)", "family": "junctions of β-Ga₂O₃'s alloys", "design": {"substrate": "beta-Al1.25Ga0.75O3", "face": "010", "first": "beta-Al0.75In0.25GaO3", "second": "beta-Al1.5In0.25Ga0.25O3"}, "junction": "β-Al₀.₇₅In₀.₂₅GaO₃/β-Al₁.₅In₀.₂₅Ga₀.₂₅O₃ on β-Al₁.₂₅Ga₀.₇₅O₃(010)", "structure": "β-gallia", "substrate": "β-Al₁.₂₅Ga₀.₇₅O₃", "face": "(010)", "method": {"program": "dft", "version": "0.2.0 for most permittivities and relaxations of superlattices", "settings": "PAW at 520 eV. Each layer is relaxed in r²SCAN as a strained bulk crystal. Its band edges are those of a dielectric-dependent hybrid, which is PBE0 with its share of exact exchange set once to the inverse of the layer's electronic permittivity in r²SCAN. r²SCAN adds the shifts from a finer k-mesh and from spin–orbit coupling. The potentials at the atoms of an r²SCAN superlattice line up the two layers, whose middles are held while the interfaces relax, and the barriers are the mean of its two interfaces'."}, "check_against_measurements": {"summary": "The barrier for electrons was compared with 10 measured junctions of β-(Al,Ga)₂O₃ on β-Ga₂O₃ (Bhuiyan et al., 2020, 2021 and 2023; Wakabayashi et al., 2018), each a valence offset from photoemission plus measured gaps, with up to 52% Al, which was rounded to eighths. Its mean error was 0.07 eV in a value and 0.12 eV in a change between two junctions, but nine of the ten come from one laboratory and are uncertain by 0.15 to 0.2 eV, and four are on (100), which isn't offered here since its calculated value depends by up to 0.2 eV on where the alloy's cell is cut. The barrier for holes, on which the type of alignment rests, failed its check, and the face's effect, alloys with In or more Al, other substrates and the gaps are unchecked.", "properties": {"barrier for electrons": {"bar": "met", "least_change_taken_as_resolved": "0.2 eV"}}, "failed": {"barrier for holes": "an error in a change of 0.133 eV, against a bar of 0.06 and 0.125 for predicting no change"}}, "warnings": "An alloy is one small ordered cell, the interfaces are undoped, and the atoms don't vibrate. Whether a layer could be grown, or would relax its strain, separate or take another structure, is untested.", "definitions": "The barrier for electrons is the second layer's conduction edge less the first's, and that for holes is the first's valence edge less the second's. Of the four methods, the last is the result, and the only one that the check against measurements speaks of. The substrate only sets the lattice in the plane. Strain is positive under tension, against a lattice that in an alloy is interpolated linearly between calculated ones.", "barriers_from_the_first_layer_into_the_second_eV": {"r²SCAN": {"electrons": 0.464, "holes": 0.057}, "HSE06": {"electrons": 0.417, "holes": 0.082}, "dielectric-dependent hybrid": {"electrons": 0.505, "holes": 0.258}, "that hybrid with spin–orbit coupling": {"electrons": 0.505, "holes": 0.257}}, "calculated_alignment": "straddling (type I)", "layers": [{"material": "β-Al₀.₇₅In₀.₂₅GaO₃", "is_an_ordered_model_of_an_alloy": true, "strains_along_the_cell_vectors_in_the_plane_percent": [-1.73, -2.39], "principal_strains_in_the_plane_percent": [-2.76, -1.58], "strain_along_the_growth_percent": 0.88, "mean_bonds_A": {"In–O": 2.112, "Al–O": 1.933, "Ga–O in tetrahedra": 1.831}, "electronic_permittivity_r2scan": 3.47, "share_of_exact_exchange": 0.288, "orbitals_of_the_edges_r2scan": {"valence": {"O 2p": 0.982, "Ga 3d": 0.01}, "conduction": {"O 2s": 0.301, "O 2p": 0.075, "In 5s": 0.142, "Al 3s": 0.119, "Ga 4s": 0.35, "Ga 4p": 0.006}}, "gap_eV": {"r²SCAN": 3.451, "HSE06": 4.563, "dielectric-dependent hybrid": 5.681, "that hybrid with spin–orbit coupling": 5.682}, "structure_before_relaxing_A": {"symbols": ["O", "O", "O", "O", "O", "O", "O", "O", "O", "O", "O", "O", "In", "Al", "Al", "Al", "Ga", "Ga", "Ga", "Ga"], "cell": [[5.69, 0.0, 0.0], [-2.888699, 11.621361, 0.0], [0.0, 0.0, 3.077276]], "positions": [[0.149265, 1.917525, 0.0], [2.703725, 2.010496, 0.0], [0.029535, 5.764195, 0.0], [2.771766, 5.857166, 0.0], [0.097576, 9.610866, 0.0], [2.652036, 9.703837, 0.0], [4.216115, 0.046485, 1.538638], [1.541925, 3.800185, 1.538638], [4.096386, 3.893156, 1.538638], [-1.295085, 7.728205, 1.538638], [1.259375, 7.821176, 1.538638], [-1.414815, 11.574876, 1.538638], [2.921182, 3.951263, 0.0], [-0.119882, 7.670099, 0.0], [1.324468, 1.859418, 1.538638], [1.476833, 9.761944, 1.538638], [4.263567, 1.045923, 0.0], [-1.462266, 10.575439, 0.0], [-0.017917, 4.764758, 1.538638], [2.819217, 6.856603, 1.538638]]}, "structure_after_relaxing_A": {"symbols": ["O", "O", "O", "O", "O", "O", "O", "O", "O", "O", "O", "O", "In", "Al", "Al", "Al", "Ga", "Ga", "Ga", "Ga"], "cell": [[5.69, 0.0, 0.0], [-2.888699, 11.621361, 0.0], [0.0, 0.0, 3.063698]], "positions": [[0.150743, 1.782603, 0.0], [2.605323, 1.832211, 0.0], [0.066777, 5.901387, 0.0], [2.812054, 6.052075, 0.0], [0.117956, 9.617648, 0.0], [2.593124, 9.656728, 0.0], [4.209238, -0.058976, 1.531849], [1.438065, 3.690875, 1.531849], [4.293815, 3.818719, 1.531849], [-1.195411, 7.814987, 1.531849], [1.223317, 7.90175, 1.531849], [-1.476212, 11.539881, 1.531849], [2.928129, 3.962904, 0.0], [-0.07839, 7.748149, 0.0], [1.253202, 1.752602, 1.531849], [1.442073, 9.763291, 1.531849], [4.226423, 0.950558, 0.0], [-1.496132, 10.540734, 0.0], [0.041822, 4.887103, 1.531849], [2.857092, 7.058384, 1.531849]]}}, {"material": "β-Al₁.₅In₀.₂₅Ga₀.₂₅O₃", "is_an_ordered_model_of_an_alloy": true, "strains_along_the_cell_vectors_in_the_plane_percent": [-0.51, -1.04], "principal_strains_in_the_plane_percent": [-1.36, -0.38], "strain_along_the_growth_percent": 0.59, "mean_bonds_A": {"In–O": 2.118, "Al–O": 1.941, "Al–O in tetrahedra": 1.773, "Ga–O in tetrahedra": 1.82}, "electronic_permittivity_r2scan": 3.2, "share_of_exact_exchange": 0.312, "orbitals_of_the_edges_r2scan": {"valence": {"O 2p": 0.978, "Al 3p": 0.013}, "conduction": {"O 2s": 0.28, "O 2p": 0.119, "In 5s": 0.21, "Al 3s": 0.2, "Al 3p": 0.021, "Ga 4s": 0.162}}, "gap_eV": {"r²SCAN": 3.972, "HSE06": 5.063, "dielectric-dependent hybrid": 6.443, "that hybrid with spin–orbit coupling": 6.444}, "structure_before_relaxing_A": {"symbols": ["O", "O", "O", "O", "O", "O", "O", "O", "O", "O", "O", "O", "In", "Al", "Al", "Al", "Al", "Al", "Ga", "Al"], "cell": [[5.69, 0.0, 0.0], [-2.888699, 11.621361, 0.0], [0.0, 0.0, 3.004729]], "positions": [[0.149265, 1.917525, 0.0], [2.703725, 2.010496, 0.0], [0.029535, 5.764195, 0.0], [2.771766, 5.857166, 0.0], [0.097576, 9.610866, 0.0], [2.652036, 9.703837, 0.0], [4.216115, 0.046485, 1.502365], [1.541925, 3.800185, 1.502365], [4.096386, 3.893156, 1.502365], [-1.295085, 7.728205, 1.502365], [1.259375, 7.821176, 1.502365], [-1.414815, 11.574876, 1.502365], [2.921182, 3.951263, 0.0], [-0.119882, 7.670099, 0.0], [1.324468, 1.859418, 1.502365], [1.476833, 9.761944, 1.502365], [4.263567, 1.045923, 0.0], [-1.462266, 10.575439, 0.0], [-0.017917, 4.764758, 1.502365], [2.819217, 6.856603, 1.502365]]}, "structure_after_relaxing_A": {"symbols": ["O", "O", "O", "O", "O", "O", "O", "O", "O", "O", "O", "O", "In", "Al", "Al", "Al", "Al", "Al", "Ga", "Al"], "cell": [[5.69, 0.0, 0.0], [-2.888699, 11.621361, 0.0], [0.0, 0.0, 3.006726]], "positions": [[0.126576, 1.695355, 0.0], [2.650527, 1.798884, 0.0], [0.090534, 5.911208, 0.0], [2.817257, 6.12178, 0.0], [0.07926, 9.643077, 0.0], [2.624079, 9.744737, 0.0], [4.19678, 0.011341, 1.503363], [1.408071, 3.660106, 1.503363], [4.276733, 3.821657, 1.503363], [-1.235292, 7.779988, 1.503363], [1.28068, 7.917762, 1.503363], [-1.455391, 11.45367, 1.503363], [2.890786, 3.980568, 0.0], [-0.076581, 7.764045, 0.0], [1.266085, 1.68416, 1.503363], [1.452598, 9.807349, 1.503363], [4.226165, 0.94201, 0.0], [-1.487795, 10.538588, 0.0], [0.027445, 4.878456, 1.503363], [2.854489, 7.058875, 1.503363]]}}], "superlattice": {"thicknesses_A": {"β-Al₀.₇₅In₀.₂₅GaO₃": 10.7, "β-Al₁.₅In₀.₂₅Ga₀.₂₅O₃": 10.5}, "atoms_held": [2, 5, 9, 12, 16, 19, 22, 25, 29, 32, 36, 39, 44, 47, 50, 53, 58, 61, 64, 67, 71, 74, 78, 81, 85, 88, 93, 96, 100, 103, 107, 110, 113, 116, 121, 124, 127, 130, 135, 138], "structure_before_relaxing_A": {"symbols": ["O", "O", "O", "O", "O", "O", "O", "O", "O", "O", "O", "O", "O", "O", "O", "O", "O", "O", "O", "O", "O", "O", "O", "O", "O", "O", "O", "O", "O", "O", "O", "O", "O", "O", "O", "O", "O", "O", "O", "O", "O", "O", "In", "In", "In", "In", "Al", "Al", "Al", "Al", "Al", "Al", "Al", "Al", "Al", "Al", "Ga", "Ga", "Ga", "Ga", "Ga", "Ga", "Ga", "Ga", "Ga", "Ga", "Ga", "Ga", "Ga", "Ga", "O", "O", "O", "O", "O", "O", "O", "O", "O", "O", "O", "O", "O", "O", "O", "O", "O", "O", "O", "O", "O", "O", "O", "O", "O", "O", "O", "O", "O", "O", "O", "O", "O", "O", "O", "O", "O", "O", "O", "O", "O", "O", "In", "In", "In", "Al", "Al", "Al", "Al", "Al", "Al", "Al", "Al", "Al", "Al", "Al", "Al", "Al", "Al", "Al", "Al", "Al", "Al", "Ga", "Ga", "Ga", "Ga", "Al", "Al", "Al"], "cell": [[5.69, 0.0, 0.0], [-2.888699, 11.621361, 0.0], [0.0, 0.0, 21.246484]], "positions": [[0.150743, 1.782603, 0.0], [0.150743, 1.782603, 3.063698], [0.150743, 1.782603, 6.127396], [0.150743, 1.782603, 9.191094], [2.605323, 1.832211, 3.063698], [2.605323, 1.832211, 6.127396], [2.605323, 1.832211, 9.191094], [0.066777, 5.901387, 0.0], [0.066777, 5.901387, 3.063698], [0.066777, 5.901387, 6.127396], [0.066777, 5.901387, 9.191094], [2.812054, 6.052075, 3.063698], [2.812054, 6.052075, 6.127396], [2.812054, 6.052075, 9.191094], [0.117956, 9.617648, 0.0], [0.117956, 9.617648, 3.063698], [0.117956, 9.617648, 6.127396], [0.117956, 9.617648, 9.191094], [2.593124, 9.656728, 3.063698], [2.593124, 9.656728, 6.127396], [2.593124, 9.656728, 9.191094], [1.320539, 11.562385, 1.531849], [1.320539, 11.562385, 4.595547], [1.320539, 11.562385, 7.659245], [1.438065, 3.690875, 1.531849], [1.438065, 3.690875, 4.595547], [1.438065, 3.690875, 7.659245], [1.438065, 3.690875, 10.722943], [4.293815, 3.818719, 1.531849], [4.293815, 3.818719, 4.595547], [4.293815, 3.818719, 7.659245], [-1.195411, 7.814987, 1.531849], [-1.195411, 7.814987, 4.595547], [-1.195411, 7.814987, 7.659245], [-1.195411, 7.814987, 10.722943], [1.223317, 7.90175, 1.531849], [1.223317, 7.90175, 4.595547], [1.223317, 7.90175, 7.659245], [-1.476212, 11.539881, 1.531849], [-1.476212, 11.539881, 4.595547], [-1.476212, 11.539881, 7.659245], [-1.476212, 11.539881, 10.722943], [2.928129, 3.962904, 0.0], [2.928129, 3.962904, 3.063698], [2.928129, 3.962904, 6.127396], [2.928129, 3.962904, 9.191094], [-0.07839, 7.748149, 3.063698], [-0.07839, 7.748149, 6.127396], [-0.07839, 7.748149, 9.191094], [1.253202, 1.752602, 1.531849], [1.253202, 1.752602, 4.595547], [1.253202, 1.752602, 7.659245], [1.442073, 9.763291, 1.531849], [1.442073, 9.763291, 4.595547], [1.442073, 9.763291, 7.659245], [1.442073, 9.763291, 10.722943], [4.226423, 0.950558, 0.0], [4.226423, 0.950558, 3.063698], [4.226423, 0.950558, 6.127396], [4.226423, 0.950558, 9.191094], [-1.496132, 10.540734, 3.063698], [-1.496132, 10.540734, 6.127396], [-1.496132, 10.540734, 9.191094], [0.041822, 4.887103, 1.531849], [0.041822, 4.887103, 4.595547], [0.041822, 4.887103, 7.659245], [2.857092, 7.058384, 1.531849], [2.857092, 7.058384, 4.595547], [2.857092, 7.058384, 7.659245], [2.857092, 7.058384, 10.722943], [0.126576, 1.695355, 12.226306], [0.126576, 1.695355, 15.233032], [0.126576, 1.695355, 18.239758], [2.650527, 1.798884, 12.226306], [2.650527, 1.798884, 15.233032], [2.650527, 1.798884, 18.239758], [2.650527, 1.798884, 0.0], [0.090534, 5.911208, 12.226306], [0.090534, 5.911208, 15.233032], [0.090534, 5.911208, 18.239758], [2.817257, 6.12178, 12.226306], [2.817257, 6.12178, 15.233032], [2.817257, 6.12178, 18.239758], [2.817257, 6.12178, 0.0], [0.07926, 9.643077, 12.226306], [0.07926, 9.643077, 15.233032], [0.07926, 9.643077, 18.239758], [2.624079, 9.744737, 12.226306], [2.624079, 9.744737, 15.233032], [2.624079, 9.744737, 18.239758], [2.624079, 9.744737, 0.0], [4.19678, 0.011341, 10.722943], [4.19678, 0.011341, 13.729669], [4.19678, 0.011341, 16.736395], [4.19678, 0.011341, 19.743121], [1.408071, 3.660106, 13.729669], [1.408071, 3.660106, 16.736395], [1.408071, 3.660106, 19.743121], [4.276733, 3.821657, 10.722943], [4.276733, 3.821657, 13.729669], [4.276733, 3.821657, 16.736395], [4.276733, 3.821657, 19.743121], [-1.235292, 7.779988, 13.729669], [-1.235292, 7.779988, 16.736395], [-1.235292, 7.779988, 19.743121], [1.28068, 7.917762, 10.722943], [1.28068, 7.917762, 13.729669], [1.28068, 7.917762, 16.736395], [1.28068, 7.917762, 19.743121], [-1.455391, 11.45367, 13.729669], [-1.455391, 11.45367, 16.736395], [-1.455391, 11.45367, 19.743121], [2.890786, 3.980568, 12.226306], [2.890786, 3.980568, 15.233032], [2.890786, 3.980568, 18.239758], [-0.076581, 7.764045, 12.226306], [-0.076581, 7.764045, 15.233032], [-0.076581, 7.764045, 18.239758], [-0.076581, 7.764045, 0.0], [1.266085, 1.68416, 10.722943], [1.266085, 1.68416, 13.729669], [1.266085, 1.68416, 16.736395], [1.266085, 1.68416, 19.743121], [1.452598, 9.807349, 13.729669], [1.452598, 9.807349, 16.736395], [1.452598, 9.807349, 19.743121], [4.226165, 0.94201, 12.226306], [4.226165, 0.94201, 15.233032], [4.226165, 0.94201, 18.239758], [-1.487795, 10.538588, 12.226306], [-1.487795, 10.538588, 15.233032], [-1.487795, 10.538588, 18.239758], [-1.487795, 10.538588, 0.0], [0.027445, 4.878456, 10.722943], [0.027445, 4.878456, 13.729669], [0.027445, 4.878456, 16.736395], [0.027445, 4.878456, 19.743121], [2.854489, 7.058875, 13.729669], [2.854489, 7.058875, 16.736395], [2.854489, 7.058875, 19.743121]]}, "structure_after_relaxing_A": {"symbols": ["O", "O", "O", "O", "O", "O", "O", "O", "O", "O", "O", "O", "O", "O", "O", "O", "O", "O", "O", "O", "O", "O", "O", "O", "O", "O", "O", "O", "O", "O", "O", "O", "O", "O", "O", "O", "O", "O", "O", "O", "O", "O", "In", "In", "In", "In", "Al", "Al", "Al", "Al", "Al", "Al", "Al", "Al", "Al", "Al", "Ga", "Ga", "Ga", "Ga", "Ga", "Ga", "Ga", "Ga", "Ga", "Ga", "Ga", "Ga", "Ga", "Ga", "O", "O", "O", "O", "O", "O", "O", "O", "O", "O", "O", "O", "O", "O", "O", "O", "O", "O", "O", "O", "O", "O", "O", "O", "O", "O", "O", "O", "O", "O", "O", "O", "O", "O", "O", "O", "O", "O", "O", "O", "O", "O", "In", "In", "In", "Al", "Al", "Al", "Al", "Al", "Al", "Al", "Al", "Al", "Al", "Al", "Al", "Al", "Al", "Al", "Al", "Al", "Al", "Ga", "Ga", "Ga", "Ga", "Al", "Al", "Al"], "cell": [[5.69, 0.0, 0.0], [-2.888699, 11.621361, 0.0], [0.0, 0.0, 21.246484]], "positions": [[0.156352, 1.764769, 0.011972], [0.157412, 1.769198, 3.059819], [0.150743, 1.782603, 6.127396], [0.157162, 1.758282, 9.192856], [2.60294, 1.826605, 3.061168], [2.605323, 1.832211, 6.127396], [2.602165, 1.817918, 9.18804], [0.076771, 5.910582, 0.032492], [0.067946, 5.908913, 3.073451], [0.066777, 5.901387, 6.127396], [0.072197, 5.907179, 9.173015], [2.808721, 6.055073, 3.052497], [2.812054, 6.052075, 6.127396], [2.809582, 6.044331, 9.19967], [0.074487, 9.644263, 0.003974], [0.119177, 9.621526, 3.068462], [0.117956, 9.617648, 6.127396], [0.12289, 9.62835, 9.185881], [2.594233, 9.667277, 3.067624], [2.593124, 9.656728, 6.127396], [2.588274, 9.681183, 9.186631], [1.3109, 11.57044, 1.537226], [1.320539, 11.562385, 4.595547], [1.319031, 11.566268, 7.659355], [1.428119, 3.689605, 1.545322], [1.438065, 3.690875, 4.595547], [1.43269, 3.684656, 7.654368], [1.426579, 3.672622, 10.710807], [4.283507, 3.826968, 1.536136], [4.293815, 3.818719, 4.595547], [4.293899, 3.812523, 7.657121], [-1.198852, 7.816002, 1.539365], [-1.195411, 7.814987, 4.595547], [-1.197327, 7.817136, 7.65724], [-1.198923, 7.817381, 10.702324], [1.228656, 7.918068, 1.523084], [1.223317, 7.90175, 4.595547], [1.226206, 7.904062, 7.660596], [-1.4714, 11.501661, 1.483435], [-1.476212, 11.539881, 4.595547], [-1.473232, 11.536386, 7.659112], [-1.465985, 11.495468, 10.761831], [2.901828, 3.981131, 0.021992], [2.922112, 3.962388, 3.069434], [2.928129, 3.962904, 6.127396], [2.917742, 3.95029, 9.179129], [-0.081168, 7.756159, 3.065464], [-0.07839, 7.748149, 6.127396], [-0.074708, 7.756875, 9.183683], [1.26294, 1.726767, 1.531201], [1.253202, 1.752602, 4.595547], [1.252755, 1.743739, 7.657508], [1.452912, 9.776134, 1.533198], [1.442073, 9.763291, 4.595547], [1.443425, 9.768071, 7.655452], [1.448947, 9.790005, 10.717254], [4.225021, 0.953062, 0.002678], [4.227019, 0.950862, 3.067383], [4.226423, 0.950558, 6.127396], [4.226109, 0.941277, 9.199764], [-1.49337, 10.549251, 3.052437], [-1.496132, 10.540734, 6.127396], [-1.492795, 10.545427, 9.19692], [0.034982, 4.888013, 1.552208], [0.041822, 4.887103, 4.595547], [0.039087, 4.884082, 7.651341], [2.854704, 7.053726, 1.511201], [2.857092, 7.058384, 4.595547], [2.857359, 7.054657, 7.665662], [2.855305, 7.052448, 10.733884], [0.119322, 1.717872, 12.227409], [0.126576, 1.695355, 15.233032], [0.126693, 1.703261, 18.239062], [2.653778, 1.801745, 12.221941], [2.650527, 1.798884, 15.233032], [2.649943, 1.80315, 18.245315], [2.602457, 1.83221, 0.017944], [0.078604, 5.909134, 12.206896], [0.090534, 5.911208, 15.233032], [0.085639, 5.907449, 18.248969], [2.815113, 6.078347, 12.295837], [2.817257, 6.12178, 15.233032], [2.817008, 6.124216, 18.23023], [2.813915, 6.089196, -0.059602], [0.077791, 9.643041, 12.233105], [0.07926, 9.643077, 15.233032], [0.07628, 9.636886, 18.238413], [2.628847, 9.721179, 12.220792], [2.624079, 9.744737, 15.233032], [2.630929, 9.728264, 18.240345], [2.624703, 9.729688, 0.019176], [4.203724, -0.02335, 10.76351], [4.200366, 0.010025, 13.731652], [4.19678, 0.011341, 16.736395], [4.197099, -0.019995, 19.692617], [1.41441, 3.659094, 13.725723], [1.408071, 3.660106, 16.736395], [1.416138, 3.674098, 19.744749], [4.289773, 3.821137, 10.702667], [4.287482, 3.813424, 13.737291], [4.276733, 3.821657, 16.736395], [4.280561, 3.815744, 19.751853], [-1.234474, 7.785222, 13.729203], [-1.235292, 7.779988, 16.736395], [-1.234296, 7.780763, 19.748858], [1.230734, 7.920506, 10.718583], [1.278437, 7.91798, 13.729642], [1.28068, 7.917762, 16.736395], [1.277806, 7.914094, 19.749948], [-1.461062, 11.457202, 13.73053], [-1.455391, 11.45367, 16.736395], [-1.466571, 11.46263, 19.750798], [2.91311, 3.964077, 12.218948], [2.890786, 3.980568, 15.233032], [2.895095, 3.987736, 18.246286], [-0.074712, 7.762528, 12.231027], [-0.076581, 7.764045, 15.233032], [-0.079949, 7.760395, 18.238929], [-0.079784, 7.763884, 0.006], [1.258037, 1.715788, 10.725025], [1.262162, 1.691939, 13.731059], [1.266085, 1.68416, 16.736395], [1.266995, 1.702018, 19.738674], [1.450292, 9.806556, 13.726775], [1.452598, 9.807349, 16.736395], [1.452966, 9.792744, 19.747382], [4.228126, 0.946923, 12.235785], [4.226165, 0.94201, 15.233032], [4.226628, 0.952882, 18.22719], [-1.490226, 10.533014, 12.233063], [-1.487795, 10.538588, 15.233032], [-1.48752, 10.540088, 18.245183], [-1.491463, 10.540353, 0.006793], [0.040376, 4.882572, 10.690404], [0.033901, 4.879633, 13.719338], [0.027445, 4.878456, 16.736395], [0.027928, 4.881656, 19.765277], [2.85537, 7.067175, 13.749237], [2.854489, 7.058875, 16.736395], [2.855263, 7.065458, 19.723539]]}}, "run_times": ["r²SCAN relaxation of a strained layer in the DFT code, 2 runs (20 atoms): 29 to 59 s each on 16 vCPUs (AMD EPYC, Intel Xeon).", "r²SCAN bands and permittivity of a strained layer in the DFT code, 2 runs (20 atoms): 64 to 71 s each on 16 vCPUs (AMD EPYC).", "r²SCAN, HSE06, dielectric-dependent hybrid and spin–orbit levels of a strained layer in the DFT code, 2 runs (20 atoms): 69 to 182 s each on 16 vCPUs (AMD EPYC, Intel Xeon).", "r²SCAN relaxation of the superlattice (140 atoms): 73 s on 16 vCPUs (AMD EPYC)."]}